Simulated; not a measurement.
{"formula": "BaMgO2", "space_group": "P3_121", "property": "large polarons", "method": {"name": "r²SCAN, by Fröhlich's model and Feynman's solution of it, from the band masses, the Born charges and the vibrations at Γ", "program": "dft", "known_error": "In our tests on six simple semiconductors and halides, the electrons' coupling lay within 20% of the value that follows from measurements in five (listed by Devreese, arXiv:cond-mat/0004497) and was half of it in CuCl (whose measured phonon we took from memory), and holes, edges of d or f bands and compounds of Pb, Bi or Po weren't tested."}, "notes": ["Masses are in electron masses, at the polar phonons' energy from each band edge, and α is the Fröhlich coupling. The model leaves out short-range forces, which can trap a carrier whatever its α.", "Here k is in the reciprocal vectors of the cell that is given.", "The remaining notes are on the crystal's structure and ground state.", "The gap in r²SCAN is typically 20 to 30% too narrow, by our tests."], "structure": {"cell": {"a": 5.901, "c": 6.753}, "sites": [["Ba", "3a", 0.3453, 0, "1/3"], ["Mg", "3b", 0.4248, 0, "5/6"], ["O", "6c", 0.1308, 0.702, 0.9599]], "relaxed_in": "r²SCAN", "starting_structure": "a calculated one from the Materials Project"}, "values": {"electron_frohlich_coupling": 2.4, "electron_polaron_binding_meV": 126, "electron_polaron_mass_m_e": 0.74, "hole_frohlich_coupling": null, "hole_polaron_binding_meV": null, "hole_polaron_mass_m_e": null, "mean_longitudinal_polar_phonon_meV": 51}, "ground_state": {"method": "r²SCAN", "program": "dft", "energy_above_hull_meV_per_atom": 55, "magnetic_order": "none"}, "notes_on_the_results": {"notes": ["ε∞ is 3.40 and ε₀ is 12.2, and 1/ε∞ − 1/ε₀, as a mean over directions, is 0.212. The longitudinal polar modes that screen most lie between 27 and 83 meV. One mean stands for them only roughly.", "Electrons, at Γ: the conductivity mass is 0.46, and α uses ⟨√m⟩² = 0.46. Summed over the polar modes, α is 2.40, and with a mean phonon of 51 meV the length √(ħ/2mω) is 12.8 Å. The polaron is bound by 126 meV, and its mass is 0.74.", "Holes, at M: the conductivity mass is 4.3, and α uses ⟨√m⟩² = 5.3. Summed over the polar modes, α is 8.19, and with a mean phonon of 51 meV the length √(ħ/2mω) is 3.8 Å. The polaron is bound by 508 meV, and its mass is 400. With the band's anisotropy, the coupling is taken to add to the polaron's mass as α = 9.66 would in a round band. By direction and band, the masses run from about 3.1 to 16 or more, so one mass stands for them only roughly. The polaron's binding and mass are unsure, since so strongly coupled a carrier may well trap itself and hop, which a large polaron's model doesn't describe. None of these numbers for the holes counts as a value, since in r²SCAN another valley at a point near k = (0.05, 0.04, 0.5), or a flat stretch of the band, lies within 0.05 eV of their edge, and the model leaves that out."]}, "run_times": {"this_property": ["r²SCAN DFPT Γ-point phonons, permittivity and Born charges with their ground state (12 atoms, 4×4×4 k-mesh, further k-points of its own for the field's response): 39 s on 4 vCPUs (AMD EPYC 9R45).", "r²SCAN single point with band energies, 4 runs (12 atoms, 4×4×4 k-mesh): from 8 s (bands at 3 k-points) to 22 s (bands at 56 k-points) on 4 vCPUs (AMD EPYC), summing to 56 s.", "r²SCAN single point with band energies (12 atoms, 4×4×4 k-mesh, bands at 98 k-points): 9 s on 16 vCPUs (AMD EPYC).", "Together these used 8.7 vCPU-minutes."]}}